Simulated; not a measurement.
{"formula": "KLuSe2", "space_group": "R-3m", "property": "refractive index and optical absorption", "method": {"name": "r²SCAN+rVV10 by independent particles, moved to HSE06's gap, without excitons, local fields, phonons or spin–orbit coupling", "program": "dft", "known_error": "In our tests on 54 crystals with direct gaps over 1.2 eV, it missed the refractive index measured below the gap by 3% on average, while Abbe numbers were about a quarter too high, and absorption near the edge was often only half the measured."}, "notes": ["The onsets share the error of HSE06's gap. In our tests on 150 semiconductors to which it gave 1 to 4 eV, HSE06 missed the measured gap by 0.3 eV on average, and was up to about 1 eV too narrow in ionic ones.", "Coordinates of k are in the reciprocal axes of the conventional cell.", "The remaining notes are on the crystal's structure and ground state.", "The gap in r²SCAN+rVV10 is typically 20 to 30% too narrow, by our tests."], "caution": "Some of these results are doubtful; see the notes after them.", "structure": {"cell": {"a": 4.091, "c": 22.634}, "sites": [["K", "3a", 0, 0, 0], ["Lu", "3b", 0, 0, 0.5], ["Se", "6c", 0, 0, 0.2347]], "relaxed_in": "r²SCAN+rVV10", "starting_structure": "a calculated one, made by putting other elements into a structure from the Materials Project or the Crystallography Open Database and relaxing it with the learned potential PET-OMat"}, "values": {"refractive_index_at_long_wavelengths": 2.28, "electronic_permittivity": 5.2, "refractive_index_at_589_nm": 2.41, "refractive_index_at_589_nm_by_polarisation": {"across c": 2.46, "along c": 2.3}, "birefringence_at_long_wavelengths": 0.114, "birefringence_at_589_nm": 0.153, "abbe_number": 13, "onset_of_direct_absorption_at_1_per_μm_eV": 3.84, "onset_above_band_gap_eV": 1.06, "onset_of_direct_absorption_at_10_per_μm_eV": 3.89, "direct_absorption_at_589_nm_per_μm": 0, "efficiency_of_an_ideal_solar_cell_0.5_μm_thick_by_direct_absorption_percent": 0.1}, "ground_state": {"method": "r²SCAN+rVV10", "program": "dft", "energy_above_hull_meV_per_atom": 0, "magnetic_order": "none"}, "notes_on_the_results": {"notes": ["Every transition is moved up by 0.59 eV, which makes the least direct gap 3.84 eV, as in HSE06. The band gap in HSE06 is 2.78 eV, and without phonons nothing is absorbed between the two.", "The transition across r²SCAN+rVV10's least direct gap, at the zone-boundary point k = (0, 0.5, 1), is allowed: its Kane energy 2|p|²/m is 2.99 eV, as a mean over polarisations (4.5 across c and 0.00 along c). Another strong transition lies only 0.11 eV higher, and isn't counted.", "The polarisations' onsets lie close together: their spread, from where one reaches 1 per μm to where all do, is 0.02 eV.", "Up to 11 eV, the mean ε₂, smoothed by 0.1 eV, has peaks of 11 at 4.4 eV, 8.2 at 6.9 eV, 8.2 at 7.8 eV and 3.5 at 10.1 eV.", "Sunlight (AM1.5G) offers 3.3 mA/cm² above the band gap of 2.78 eV, of which a film 500 nm thick on a mirror, with no reflection at its front, absorbs 0.1 by direct transitions. With only the radiative loss of a perfect absorber with that gap, a film's efficiency would be 0.1%. With so indirect a gap a real film also absorbs with a phonon's help, as silicon does, and could be far more efficient.", "Spin–orbit coupling, which is left out, narrows the least direct gap by 0.13 eV, and may move the onsets by as much."]}, "run_times": {"this_property": ["HSE06 single point with band energies (4 atoms, 100 k-points, bands at 2 k-points): 12 s on 16 vCPUs (AMD EPYC).", "r²SCAN+rVV10 single point with independent-particle optics (4 atoms, 196 k-points, 59 bands, k·p interpolation between the k-points): 23 s on 4 vCPUs (AMD EPYC).", "r²SCAN+rVV10 single point with independent-particle optics (4 atoms, 196 k-points, 1 k-point for the optics, 15 empty bands): 12 s on 4 vCPUs (AMD EPYC).", "Together these used 5.5 vCPU-minutes."]}}